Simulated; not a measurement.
{"formula": "TlV3O8", "space_group": "P2_1/m", "property": "dielectric response", "method": {"name": "r²SCAN perturbation theory, at 0 K", "program": "dft", "known_error": "In our tests against measurements, in r²SCAN, electronic permittivities under 5, in transition metals' compounds, were typically 10% off (4 crystals), and static ones from 20 to 40 were 16% off (20, mostly measured at room temperature)."}, "notes": ["The indices and the reflectance, at normal incidence, hold well below the gap and above the vibrations, and the polarisability is by Clausius and Mossotti's relation. A single permittivity is a mean over directions, and the single index and the reflectance follow from the mean electronic permittivity. The principal indices are listed lowest first, and the birefringence is their spread.", "Tensors have x along a and y in the plane of a and b, and a Born tensor is that of the atom at its site's listed position, with a row for each direction of the field. An element's sites are numbered in the structure's order.", "The listed frequencies are harmonic, at Γ and transverse, with each degenerate set given once. Stability away from Γ wasn't calculated.", "The values leave out spin–orbit coupling.", "The remaining notes are on the crystal's structure and ground state.", "The gap in r²SCAN is typically 20 to 30% too narrow, by our tests."], "caution": "The crystal's structure or ground state is in some doubt; see the notes after the results.", "values": {"static_permittivity": 22.2, "electronic_permittivity": 4.91, "ionic_permittivity": 17.3, "refractive_index": 2.22, "principal_refractive_indices": [1.999, 2.305, 2.328], "birefringence": 0.329, "reflectance_below_the_gap": 0.143, "electronic_polarisability_Å3_per_formula_unit": 22.1, "static_permittivity_tensor": [[23.9, 0, 4.7], [0, 30.9, 0], [4.7, 0, 11.8]], "electronic_permittivity_tensor": [[5.31, 0, 0.38], [0, 5.31, 0], [0.38, 0, 4.11]], "born_charges_e": [{"site": "Tl", "mean": 2.01, "tensor": [[1.88, 0, 0.21], [0, 1.57, 0], [0.5, 0, 2.59]]}, {"site": "V1", "mean": 5.36, "tensor": [[6.94, 0, 2.24], [0, 6.26, 0], [0.85, 0, 2.89]]}, {"site": "V2", "mean": 4.42, "tensor": [[4.92, 0.04, -0.17], [-0.11, 5.38, 1.27], [0.34, 0.34, 2.96]]}, {"site": "O1", "mean": -2.35, "tensor": [[-1.98, 0, -0.05], [0, -3.92, 0], [-0.28, 0, -1.13]]}, {"site": "O2", "mean": -1.27, "tensor": [[-1.6, 0, 0.67], [0, -0.72, 0], [0.38, 0, -1.47]]}, {"site": "O3", "mean": -2.18, "tensor": [[-3.49, 1.27, -0.63], [1.2, -1.85, 0.13], [-0.3, 0.28, -1.2]]}, {"site": "O4", "mean": -2.61, "tensor": [[-2.94, 1.6, 0.01], [1.75, -3.28, 1.72], [-0.17, 0.94, -1.6]]}, {"site": "O5", "mean": -1.51, "tensor": [[-1.1, 0.63, -0.74], [0.67, -1.83, 1.17], [-0.6, 0.91, -1.6]]}], "infrared_active_frequencies_cm-1": [27, 43, 65, 75, 146, 149, 183, 184, 227, 238, 252, 263, 287, 296, 300, 336, 348, 364, 407, 407, 419, 450, 470, 493, 527, 612, 653, 695, 754, 770, 990, 1014, 1030], "permittivity_that_each_adds": [4.19, 1.53, 2.51, 0.29, 0.01, 0.02, 0.0, 0.04, 0.55, 0.57, 0.53, 0.81, 0.02, 2.11, 1.01, 0.05, 0.15, 0.02, 0.0, 0.23, 0.39, 0.19, 0.08, 1.02, 0.11, 0.17, 0.03, 0.35, 0.08, 0.05, 0.07, 0.04, 0.07], "other_optical_frequencies_cm-1": [30, 36, 44, 110, 123, 127, 152, 171, 186, 188, 209, 216, 227, 242, 263, 267, 300, 300, 320, 320, 387, 390, 445, 455, 498, 507, 527, 564, 637, 650, 665, 800, 819, 1003, 1013, 1035], "highest_polar_longitudinal_frequency_cm-1": 1059}, "structure": {"cell": {"a": 5.016, "b": 8.409, "c": 7.85, "beta": 98.09}, "sites": [["Tl", "2e", 0.0274, 0.25, 0.4418], ["V", "2e", 0.0746, 0.25, 0.9291], ["V", "4f", 0.4442, 0.5544, 0.1838], ["O", "2e", 0.4114, 0.25, 0.7454], ["O", "2e", 0.8896, 0.25, 0.0777], ["O", "4f", 0.1207, 0.6005, 0.2262], ["O", "4f", 0.3185, 0.0879, 0.9946], ["O", "4f", 0.4232, 0.5634, 0.6688]], "relaxed_in": "r²SCAN", "starting_structure": "a measured one from the Crystallography Open Database"}, "ground_state": {"method": "r²SCAN", "program": "dft", "energy_above_hull_meV_per_atom": 0, "magnetic_order": "none"}, "notes_on_the_results": {"notes": ["Of the 17.3 that the ions add to the mean permittivity, 4.19 comes from the vibration at 27 cm⁻¹ (kinetic energy 57% Tl, 21% V and 21% O), 2.51 from that at 65 cm⁻¹ (57% Tl, 22% O and 20% V) and 2.11 from that at 296 cm⁻¹ (59% V and 41% O). The polar vibrations' mean frequency, weighted by what each adds and taken over inverse squares, is 49 cm⁻¹.", "The lowest optical vibration's kinetic energy is 57% Tl, 21% V and 21% O, and the highest one's 74% O and 26% V.", "The structure's symmetry forbids piezoelectricity.", "The remaining notes are on the crystal's structure and ground state.", "Learned potentials relaxed some other structures of this formula and put them higher, and DFT didn't calculate them, so one may still be lower."]}, "run_times": {"this_property": ["r²SCAN DFPT Γ-point phonons, permittivity and Born charges with their ground state (24 atoms, 48 k-points, further k-points of its own for the field's response): 89 s on 16 vCPUs (Intel Xeon).", "r²SCAN DFPT Γ-point phonons with their ground state (24 atoms, 200 k-points): 4.7 min on 16 vCPUs (Intel Xeon).", "Together these used 99 vCPU-minutes."]}}